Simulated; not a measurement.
{"material": "amorphous Ge₂₈Se₃₇S₃₅", "nominal_atomic_percent": {"Ge": 28.0, "S": 35.0, "Se": 37.0}, "how_its_cells_were_made": "A learned potential (a NEP) cooled 6 melts of about 100 atoms (starting temperature 1200 K) at 0.7 K/ps, under 0.3 GPa, and another, PET-MAD, annealed them. VASP, in r²SCAN+rVV10 without spin, then relaxed each glass's atoms and volume at 0 K. The melts were cooled under a load, which was chosen to bring six trial glasses near their measured densities. So fast a quench leaves more disorder than a real glass has, and the composition may really crystallise or unmix.", "cell": "Number 5 of 6. One cell's values scatter about the glass's.", "atoms_in_the_cell": {"Ge": 28, "S": 35, "Se": 37}, "structure": {"method": "A learned potential's quench, last relaxed in r²SCAN+rVV10 by our DFT code.", "cubic_cell_side_angstrom": 14.226, "positions_angstrom": {"Ge": [[9.05, 2.53, 10.29], [0.25, 9.42, 6.52], [4.15, 3.25, 7.47], [8.17, 13.49, 0.25], [7.98, 7.44, 7.0], [13.84, 5.28, 3.52], [0.97, 9.99, 10.07], [13.96, 1.42, 6.62], [12.86, 12.33, 5.91], [5.97, 1.14, 5.21], [5.86, 5.87, 0.13], [5.89, 1.24, 1.88], [1.69, 7.04, 2.3], [9.83, 10.41, 6.6], [3.94, 3.7, 0.28], [8.05, 5.45, 10.12], [7.48, 11.94, 8.54], [12.84, 0.84, 3.41], [11.8, 13.27, 0.54], [9.13, 6.42, 13.34], [14.18, 6.54, 6.78], [9.13, 7.8, 4.04], [7.69, 12.06, 11.9], [11.46, 4.03, 11.54], [4.61, 11.86, 9.74], [13.31, 11.17, 12.25], [2.88, 5.74, 8.49], [3.77, 8.74, 0.79]], "S": [[1.8, 4.96, 3.16], [3.3, 5.05, 6.41], [1.4, 10.66, 7.98], [13.75, 7.38, 2.76], [4.94, 12.08, 4.51], [1.56, 7.74, 5.81], [3.86, 4.02, 9.55], [4.88, 4.91, 1.91], [12.71, 9.89, 13.98], [9.07, 1.0, 8.68], [14.11, 13.53, 7.31], [5.93, 10.38, 8.39], [5.05, 1.79, 14.13], [14.0, 10.75, 4.8], [4.53, 5.01, 12.77], [9.25, 6.23, 5.63], [8.15, 7.21, 11.47], [13.48, 3.52, 10.79], [4.46, 1.49, 3.58], [7.14, 3.53, 10.82], [7.89, 4.86, 0.06], [6.43, 13.32, 1.63], [6.23, 13.61, 9.3], [13.22, 4.89, 5.62], [6.89, 5.97, 8.32], [7.6, 0.03, 12.45], [11.43, 2.62, 3.55], [13.45, 0.43, 1.31], [8.42, 12.14, 6.49], [10.31, 2.21, 12.1], [10.24, 9.7, 4.53], [11.64, 13.41, 4.38], [11.7, 11.28, 7.5], [1.11, 2.33, 8.09], [12.74, 8.21, 7.17]], "Se": [[11.81, 2.3, 7.06], [0.55, 5.9, 8.96], [7.8, 2.5, 2.58], [10.35, 6.81, 2.27], [12.26, 11.13, 1.54], [12.43, 3.94, 2.12], [11.43, 5.83, 13.03], [13.83, 1.65, 12.04], [1.66, 3.14, 0.57], [9.56, 8.25, 0.58], [3.39, 8.44, 3.12], [10.25, 4.57, 9.42], [11.96, 13.11, 12.42], [3.52, 10.98, 0.08], [6.36, 2.88, 6.76], [1.44, 11.28, 1.18], [12.92, 9.5, 10.6], [6.84, 8.04, 3.57], [8.76, 11.3, 13.9], [8.17, 0.93, 4.31], [5.32, 13.35, 6.29], [6.46, 8.82, 5.79], [2.05, 7.3, 14.22], [1.22, 11.88, 11.49], [6.0, 8.2, 0.11], [1.75, 1.76, 12.8], [5.65, 10.99, 11.87], [9.33, 8.83, 8.32], [1.89, 12.95, 2.75], [9.23, 11.71, 10.15], [3.88, 7.83, 9.03], [2.62, 8.43, 10.88], [2.76, 11.83, 4.61], [11.19, 0.54, 8.59], [10.0, 0.42, 1.21], [2.92, 1.22, 7.34], [0.62, 1.55, 4.42]]}}, "density": {"method": "The volume that VASP's r²SCAN+rVV10 gave after the learned potential's quench.", "known_error": "It was about 4% under the measured density in 32 chalcogenide glasses and films.", "g_per_cm3": 3.51}, "thermal_conductivity": {"method": "Calculated by the harmonic theory of Allen and Feldman, in r²SCAN+rVV10 without spin, by our plane-wave PAW DFT code. That relaxed the cell's atoms again at its volume, to 0.003 eV/Å, and found its force constants by perturbation theory, at 300 eV and Γ. They were interpolated to 4×4×4 wavevectors, with the long-ranged forces of the Born charges. A mode's diffusivity sums its couplings to the others by the heat flux, and we gave that sum's delta function a Gaussian's standard deviation of 0.52 meV, which is four spacings of the lower half of the modes. The modes have Bose–Einstein statistics, and the structure is frozen at every temperature. Anharmonicity, the long free paths of sound waves, any electrons' heat and a film's interfaces are left out.", "known_error": "It usually reads low, and it failed its check on changes. For about 35 chalcogenide glasses and films at room temperature, it gave a median of about 0.75 of the measured value, and 0.6 to 1.15 for eight in ten. Most bulk selenides read about 0.7, as did Ge₂Sb₂Te₅, the best-measured film, while one laboratory's films and two Te-rich glasses mostly read high. It followed the changes among bulk Ge–Ga–Se glasses, but among like tellurides it did worse than assuming none. Other temperatures are unchecked, and many such glasses soften or crystallise below 600 K.", "at_300_k_w_per_m_k": 0.158, "along_x_y_and_z_at_300_k_w_per_m_k": [0.143, 0.161, 0.171], "by_temperature_w_per_m_k": {"100 K": 0.136, "150 K": 0.148, "200 K": 0.153, "250 K": 0.156, "300 K": 0.158, "400 K": 0.16, "500 K": 0.161, "600 K": 0.162}}, "dielectric_response": {"method": "Perturbation theory in r²SCAN+rVV10 by our DFT code, on one shifted k-point, with the ions' part from the harmonic modes at Γ. One soft mode can dominate that part in a cell.", "known_error": "These weren't checked against measurements, and defect levels in a quenched cell's gap can inflate them. In 99 chalcogenide cells the electronic constant was a median 6% above that of a method in VASP, and the static one 9%.", "electronic_dielectric_constant": 5.5, "static_dielectric_constant": 7.43, "mean_born_charges_e": {"Ge": 2.47, "S": -1.33, "Se": -0.61}}, "run_times": ["r²SCAN+rVV10 relaxation, perturbation theory with a field and Allen–Feldman sums in our DFT code (100 atoms): 821 s on 16 vCPUs (AMD EPYC)."]}